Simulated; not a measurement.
{"formula": "HfTiCuZn", "space_group": "F-43m", "property": "optical response and colour of a metal", "method": {"name": "r²SCAN", "program": "dft", "known_error": "In our tests on 21 metals, its reflectance near 633 nm missed the measured one by 4 percentage points in the median, but by 19 to 28 in copper, TiN and AuAl₂, and in an earlier test by 38 in VN."}, "notes": ["The spectrum is that of independent particles, without local fields or spin–orbit coupling. The free electrons' damping isn't calculated, but taken as 0.1 eV. The transitions between bands are smeared by 0.1 eV, and their lifetimes, which would smooth peaks and dips, are left out.", "A reflectance is a flat surface's at normal incidence, and the colour is that of its mirror reflection in daylight. They and ε are means over polarisations. The film is free-standing and has that mean ε, and the sunlight is AM1.5G. The sphere is far smaller than the wavelength, and a value for a range is a mean over photon energy. The dip is the lowest clear local minimum from 390 to 750 nm, and its place is only rough.", "The lowest plasmon is taken as the first energy at which ε₁ rises through zero with an ε₂ under 2, or under 5 if that zero is sharp. The strongest peak of energy loss can lie far higher. Over 8 eV ε₁ often grazes zero, so the plasmon can be many eV wide, and another zero could have counted. Its energy hasn't been tested against measurement.", "The remaining notes are on the crystal's structure and ground state.", "r²SCAN can give a metal moments that are too large, or that the real one lacks, and can choose the wrong order."], "caution": "Some of these results are doubtful; see the notes after them.", "structure": {"cell": {"a": 6.375}, "sites": [["Hf", "4a", 0, 0, 0], ["Ti", "4b", 0.5, 0.5, 0.5], ["Cu", "4c", 0.25, 0.25, 0.25], ["Zn", "4d", 0.75, 0.75, 0.75]], "relaxed_in": "r²SCAN", "starting_structure": "a calculated one from the Alexandria database"}, "values": {"unscreened_plasma_energy_of_free_electrons_eV": 3.23, "polarisation_of_plasmon_and_onset": "in the direction in which the crystal conducts best", "lowest_plasmon_eV": 14.48, "interband_onset_eV": null, "reflectance_percent": {"450 nm": 43, "550 nm": 41, "633 nm": 49, "650 nm": 51}, "permittivity_at_633_nm": {"ε1": -0.86, "ε2": 14}, "dip_in_reflectance": {"wavelength_nm": 500, "reflectance_percent": 40}, "interband_ε2": {"0.5 eV": 31, "0.75 eV": 31, "1 eV": 28, "1.25 eV": 27, "1.5 eV": 21, "2 eV": 13, "3 eV": 15, "5 eV": 8.8}, "plasmonic_quality_−ε1/ε2_at_633_nm": 0.06, "colour_CIELAB": {"L*": 71, "a*": 7, "b*": 0, "C*": 7}, "sunlight_absorbed_by_an_opaque_piece_percent": 48, "daylight_through_a_10_nm_film_percent": 35, "width_of_hyperbolic_range_eV": null, "absorption_of_a_small_sphere_in_water_um2_per_um3": {"400 to 700 nm": 16, "700 to 1350 nm": 5.9}, "mean_interband_ε2_from_800_to_2500_nm": 28}, "ground_state": {"method": "r²SCAN", "program": "dft", "energy_above_hull_meV_per_atom": 71, "magnetic_order": "antiferromagnetic"}, "notes_on_the_results": {"notes": ["The free electrons' plasma energy is 3.23 eV (3.4 at 16° from b, 3.4 at 16° from a and 2.8 along c). The plasmon is given for light polarised in the direction in which the crystal conducts best. That polarisation's ε₁ first rises through zero at 0.92 eV, but with an ε₂ of 26 that is too damped to count as a plasmon. The lowest zero that is sharp, or has little loss, is the plasmon at 14.48 eV.", "Up to 8 eV, the mean ε₂ of the transitions between bands has local peaks of 16 at 2.9 eV and 8.5 at 6.0 eV. For light polarised in the direction in which the crystal conducts best, the ε₂ of the transitions between bands is already over 1 at 0.3 eV, the lowest energy that is looked at, so no onset is given. A clear window, in which it stays under 1 just above the plasmon, is looked for only where the plasmon lies under 5 eV.", "The absorption of a small sphere of it in water has no strong, clear peak between 0.5 and 5 eV, but rises to 57 μm² per μm³ by 5 eV. The sphere's plasmon needs ε₁ near −3.5 and a small ε₂.", "From 3.17 eV to 3.45 eV, ε₁ is negative for one polarisation and positive for another, and that is the widest of several such stretches. But to count as hyperbolic it has to be larger in size than ε₂ in both, and no such range is 0.05 eV wide. Within that stretch it comes nearest at 3.32 eV, where ε is −1.2 + 12i along c and 0.83 + 12i along a.", "r²SCAN puts the filled d bands of Cu too high, so any transitions from them begin too low, in a true metal by some tenths of an eV. These are the figures of the magnetic order that is given, and can change much with that order. The plasma energy and colour can be far off if the moments are false. Its magnetic order, with its orbitals, has less symmetry than the structure, and so adds to any difference between polarisations. Domains, or warmth, would average that part out.", "The order of its spins splits polarisations that the structure makes alike, so its contrast between polarisations and any hyperbolic range may owe something to that order, and aren't given as values.", "The remaining notes are on the crystal's structure and ground state.", "In its magnetic order, a distortion strains the crystal by up to 0.5%, which is averaged out in the structure that is given."]}, "run_times": {"this_property": ["r²SCAN single point with independent-particle optics (8 atoms, 1,728 k-points, 130 bands, k·p interpolation between the k-points, spin-polarised): 84 s on 16 vCPUs (AMD EPYC)."]}}